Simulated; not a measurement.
{"formula": "Y2FeSn2", "space_group": "C2/m", "property": "Mössbauer parameters", "of": {"nucleus": "119Sn"}, "method": {"name": "r²SCAN", "program": "dft", "known_error": "In our tests its isomer shifts missed 27 measured ones by 0.12 mm/s on average, and its splittings were typically a quarter off, and too large for tin(II)."}, "notes": ["The parameters are for atoms at rest. Velocities are for the γ ray of 23.87 keV. The splitting has the sign of eQVzz, for the excited level's tabulated quadrupole moment Q of −132 mb (Stone, IAEA, INDC(NDS)-0833, 2021). A site's number counts its element's sites in the structure's order.", "The hyperfine field rests on the calculated magnetic order, leaves out its orbital and dipolar parts, and isn't given as a value. At Sb in Pd₂MnSb it was 15% too large (Phys. Rev. C 13, OSTI 7362589).", "The isomer shift is against CaSnO₃ or SnO₂, from the density at the nucleus by a straight line that is fitted to the measured shifts of 27 sites. How well it ranks similar crystals hasn't been tested.", "Spin–orbit coupling is left out, which can move the gradients at and beside Sn. In our tests it moved some heavy elements' by next to nothing, and Bi's in Bi₂Se₃ by over half.", "The gradients are those of the magnetic state, whose order, uneven filling of the orbitals or slight distortion can give a site a gradient or an asymmetry that the structure's symmetry forbids.", "The remaining notes are on the crystal's structure and ground state.", "r²SCAN puts the magnetic metals Cr, Fe and Co too low in energy beside many of their compounds, so one that has been made can seem unstable, most of all where that element is among its competing phases.", "r²SCAN can give a metal moments that are too large, or that the real one lacks, and can choose the wrong order."], "caution": "The crystal's structure or ground state is in some doubt; see the notes after the results.", "values": {"sites": {"Sn1": {"isomer_shift_mm_per_s": 1.73, "quadrupole_splitting_mm_per_s": -1.16, "Vzz_1e21_V_per_m2": 13.6, "asymmetry": 0.41, "Vzz_axis": "at 62° to its shortest bond (to Fe)", "contact_hyperfine_field_T": null}, "Sn2": {"isomer_shift_mm_per_s": 1.78, "quadrupole_splitting_mm_per_s": -1.24, "Vzz_1e21_V_per_m2": 14.9, "asymmetry": 0.03, "Vzz_axis": "towards a neighbouring Sn", "contact_hyperfine_field_T": null}}, "mean_isomer_shift_mm_per_s": 1.75}, "structure": {"cell": {"a": 11.165, "b": 4.488, "c": 10.927, "beta": 117.89}, "sites": [["Y", "4i", -0.0077, 0, 0.1659], ["Y", "4i", 0.184, 0, 0.6073], ["Fe", "4i", 0.2847, 0, 0.1437], ["Sn", "4i", 0.3453, 0, 0.9297], ["Sn", "4i", 0.4773, 0, 0.624]], "relaxed_in": "r²SCAN", "starting_structure": "a guess, made by putting other elements into a known structure and scaling its cell"}, "ground_state": {"method": "r²SCAN", "program": "dft", "energy_above_hull_meV_per_atom": 117, "magnetic_order": "antiferromagnetic"}, "notes_on_the_results": {"notes": ["At Sn1 the calculation gives a contact hyperfine field of size 0.2 T.", "At Sn2 the calculation gives a contact hyperfine field of size 3.6 T.", "By Löwdin's projections, Sn1's valence shell holds 1.38 s and 3.27 p electrons, of which the p orbital along the axis of Vzz holds 0.97 electrons, and the two across it 1.15 each on average; Sn2's valence shell holds 1.35 s and 3.26 p electrons, of which the p orbital along the axis of Vzz holds 0.93 electrons, and the two across it 1.17 each on average. These counts move charge from anions to cations, so they compare only between sites with like neighbours, and to about 0.03 electron. In our tests such counts followed large changes of a gradient, but not always those of about 10%. In a few test crystals an s electron was worth about +3.6 mm/s of shift, and a p electron −0.4.", "The remaining notes are on the crystal's structure and ground state.", "In its magnetic order, a distortion shifts atoms by up to 0.02 Å, which is averaged out in the structure that is given."]}, "run_times": {"this_property": ["r²SCAN single point with electric field gradients, 2 runs (40 atoms, spin-polarised): 1.7 min (60 k-points) and 3.1 min (120 k-points) on 16 vCPUs (AMD EPYC).", "r²SCAN single point (40 atoms, 144 k-points, spin-polarised): 6.1 min on 16 vCPUs (AMD EPYC).", "Together these used 2.9 vCPU-hours."]}}